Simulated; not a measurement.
{"formula": "Er2TeSe2", "space_group": "Immm", "property": "effective masses", "method": {"name": "r²SCAN+rVV10 without spin–orbit coupling or phonons, as the bare bands' conductivity masses, averaged over each edge's carriers at 300 K", "program": "Our DFT code and BoltzTraP2 26.3.1", "known_error": "We have no test with 4f electrons in the core, and in our tests against HSE06 with spin–orbit coupling, r²SCAN's mean masses were 8% off for the electrons of 12 semiconductors and 13% off for the holes of nine, which were mostly too light."}, "notes": ["A carrier's mass is the harmonic mean over directions.", "The distance to the next band is the least at one k-point, among the states within 0.1 eV of the edge.", "Spin–orbit coupling on its heavy atoms can change the masses markedly.", "Real 4f levels, which are left out, can lie within the gap, and then take the place of a band edge.", "Coordinates of k are in the reciprocal axes of the conventional cell.", "The remaining notes are on the crystal's structure and ground state.", "Er is calculated as trivalent, with its 4f electrons held in the core, so their moment and levels are left out. Its PAW file is pslibrary's, regenerated with an added f projector that was set by agreement with VASP.", "The gap in r²SCAN+rVV10 is typically 20 to 30% too narrow, by our tests.", "With spin–orbit coupling a gap in r²SCAN+rVV10 is usually too narrow, so it needn't be nearer the real one than the gap without.", "The ground state's values with spin–orbit coupling are our DFT code's without it, plus the changes that VASP finds in r²SCAN, since our DFT code can't add it with our PAW files that hold 4f electrons in the core."], "caution": "The crystal's structure or ground state is in some doubt; see the notes after the results.", "structure": {"cell": {"a": 4.165, "b": 5.567, "c": 13.125}, "sites": [["Er", "4i", 0, 0, 0.1665], ["Te", "2b", 0, 0.5, 0.5], ["Se", "4j", 0.5, 0, 0.3108]], "relaxed_in": "r²SCAN+rVV10", "starting_structure": "a calculated one, made by putting other elements into a structure from the Materials Project or the Crystallography Open Database and relaxing it with the learned potential PET-OMat"}, "values": {"electron_mass_mₑ": 0.37, "electron_masses_by_direction_mₑ": {"along a": 0.18, "along c": 0.55, "along b": 1.2}, "electron_density_of_states_mass_mₑ": 0.48, "effective_density_of_conduction_states_at_300_K_per_cm3": 8.2e+18, "conduction_bottom_at": "zone-boundary point k = (0, 0, 1)", "distance_to_the_next_conduction_band_eV": 0.91, "hole_mass_mₑ": 0.46, "hole_masses_by_direction_mₑ": {"along a": 0.32, "along c": 0.39, "along b": 1.3}, "hole_density_of_states_mass_mₑ": 0.74, "effective_density_of_valence_states_at_300_K_per_cm3": 1.6e+19, "valence_top_at": "Γ", "distance_to_the_next_valence_band_eV": 0.11}, "ground_state": {"method": "r²SCAN+rVV10", "program": "our DFT code", "energy_above_hull_meV_per_atom": 16, "magnetic_order_without_4f_moments": "none"}, "notes_on_the_results": {"notes": ["The remaining notes are on the crystal's structure and ground state.", "The ground state's band edges weren't searched for again with spin–orbit coupling, so its gap with that may be too wide."]}, "run_times": {"this_property": ["Our DFT code, r²SCAN+rVV10 single point with band energies (5 atoms, 64 k-points, bands at 65 k-points): 5 s on 4 vCPUs (AMD EPYC).", "Our DFT code, r²SCAN+rVV10 single point with band energies, 5 runs (5 atoms, 64 k-points): from 4 s (bands at 320 k-points) to 27 s (bands at 263 k-points) on 16 vCPUs, summing to 57 s.", "BoltzTraP2, band interpolation and Boltzmann transport (5 atoms, 4 bands, 832 irreducible k-points): 34 s on 4 vCPUs (AMD EPYC).", "Together these used 18 vCPU-minutes."]}}